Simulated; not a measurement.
{"formula": "Sc4Ta2Ga3C3", "space_group": "C2/c", "property": "orbital make-up of the electronic states", "method": {"name": "r²SCAN, with Löwdin's projections of the states", "program": "our DFT code", "known_error": "In our tests on 61 crystals, our DFT code and VASP agreed within 0.05 eV on a centre and 1 point on a share nine times in ten, but another choice of orbitals often changes a share by 10 to 60% of itself, and typically moves a centre by 0.1 eV, or by 0.3 for an early metal's d and 0.7 for a metal's p."}, "notes": ["Our DFT code projects the states on free atoms' orbitals, made orthogonal by Löwdin's method, and our own script averages over energy, so counts and shares are approximate.", "A shell's centre is the mean energy of the middle 80% of its filled states, over all its element's atoms, and its marks are the means around their 10% and 90% points. Its count includes its share of the bonds, so a formally empty shell has one too.", "Energies are from the Fermi level, and states are counted down to −17 eV. A shell may have gaps between its marks, so its centre is a mean and needn't be a level. Weight in a distant band can pull a mark far out, and the centre too.", "Densities of states are of both spins, and are converged to about 5%, except beside narrow peaks and in dips. Those at the Fermi level are averaged over about 0.1 eV, so beside a steep edge they take in its tail.", "The rest of the states lies in shells that aren't named, such as most elements' outer s, or in no orbital, as between the atoms. Most metals' empty p shells aren't projected on, so their neighbours' counts and shares take in part of that weight.", "The d shell of Sc is wide enough to take in part of the neighbours' states, so its weight in the filled states and at the Fermi level can be too high.", "These states are calculated without spin–orbit coupling, which would split Ta 5d."], "values": {"filled_shells": {"Sc 3d": {"electrons_per_atom": 1.8, "centre_eV": -2.24, "lower_mark_eV": null, "upper_mark_eV": -0.4}, "Ta 5d": {"electrons_per_atom": 3.8, "centre_eV": null, "lower_mark_eV": null, "upper_mark_eV": -0.7}, "Ga 4s": {"electrons_per_atom": 1.2, "centre_eV": -6.01, "lower_mark_eV": -8.6, "upper_mark_eV": -2.6}, "Ga 4p": {"electrons_per_atom": 2.3, "centre_eV": -2.35, "lower_mark_eV": null, "upper_mark_eV": -0.7}, "C 2p": {"electrons_per_atom": 3.4, "centre_eV": -3.23, "lower_mark_eV": -4.6, "upper_mark_eV": -1.8}}, "states_at_the_fermi_level_per_eV_per_atom": 0.35, "mean_states_per_eV_per_atom_in_ranges_from_the_fermi_level": {"−1.5 to 0 eV": 0.51, "−0.3 to 0 eV": 0.31, "0 to 0.3 eV": 0.4, "0 to 1.5 eV": 0.36}, "shares_at_the_fermi_level_percent": {"Sc 3d": 46, "Ta 5d": 27, "Ga 4p": 15, "C 2p": 7, "Ga 4s": 2, "the rest": 4}, "states_at_the_fermi_level_per_eV_per_atom_of_its_element": {"Sc 3d": 0.48, "Ta 5d": 0.56, "Ga 4s": 0.034, "Ga 4p": 0.21, "C 2p": 0.093}}, "structure": {"cell": {"a": 9.791, "b": 5.649, "c": 14.167, "beta": 103.82}, "sites": [["Sc", "8f", 0.1155, 0.0749, 0.0954], ["Sc", "8f", 0.2133, 0.0892, 0.4047], ["Ta", "8f", 0.0611, 0.4123, 0.922], ["Ga", "4e", 0, 0.8595, 0.25], ["Ga", "8f", 0.137, 0.4472, 0.2483], ["C", "4c", 0.25, 0.25, 0], ["C", "8f", 0.0788, 0.2635, 0.5]], "relaxed_in": "r²SCAN", "starting_structure": "a calculated one from the Open Quantum Materials Database"}, "ground_state": {"method": "r²SCAN", "program": "our DFT code", "energy_above_hull_meV_per_atom": 25, "magnetic_order": "none"}, "notes_on_the_results": {"notes": ["Part of Ta 5d lies far down, among the s bands, which pull its lower mark down to −8.0 eV, and can pull its centre too, which comes out at −3.05 eV, so neither is given as a value.", "Part of Sc 3d lies far down, among the s bands, which pull its lower mark down to −7.0 eV, so that isn't given as a value.", "Part of Ga 4p lies far down, among the s bands, which pull its lower mark down to −6.7 eV, so that isn't given as a value.", "Within 1.5 eV of the Fermi level the density of states, per eV and atom and averaged over about 0.1 eV, is highest (0.89) at −1.05 eV. It stays above half of that from −1.73 to −0.73 eV, which reaches beyond those 1.5 eV. Within 1.5 eV of the Fermi level it is lowest (0.30) at −0.15 eV."]}, "run_times": {"this_property": ["Our DFT code, r²SCAN single point with density of states (24 atoms, 8×8×8 k-mesh, 14×14×14 k-mesh for the density of states): 5.0 min on 16 vCPUs (AMD EPYC)."]}}